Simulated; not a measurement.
{"material": "amorphous SiO₂/largely crystalline HfO₂ with an oxide layer of 50% Lu and 50% Nd", "family": "dipole layers between amorphous silica and largely crystalline hafnia", "design": {"dopant": "Lu", "codopant": "Nd", "share": 50}, "added_cations_1e14_per_cm2": {"Lu": 3.63, "Nd": 3.63}, "method": "Learned potentials made this structure. NEP89 quenched the two films, and PET-MAD relaxed them, and then, with every mass set to 25 u, melted the middle of the stack at 5000 K, held it at 3200 K for 4.5 ps, cooled it to 1400 K in 9 ps and then to 100 K, and relaxed it. r²SCAN in our DFT code at 500 eV (PAW, Γ point, dipole correction) then relaxed it for up to 12 steps, towards 0.12 eV/Å. Atoms tagged 0 stayed where the potentials put them, and those tagged 2 moved as one body. The undoped stacks' and crystalline oxides' values were calculated beforehand in our DFT code, with the same PAW files. A threshold shift is the vacuum step of a blank, which is the same stack with a layer of HfO₂, less this stack's. The learned potential is poor for open 4f shells, so it melted La in place of Nd, and only the DFT relaxation tells the two apart. There Nd is trivalent, with its 4f electrons held in the core, so their levels are left out of the gap.", "check_against_measurements": "This method missed its check: for six elements, differences between mean shifts were 0.32 V off, where 0.25 was allowed and predicting no change gives 0.44. That supports a large change's direction, and not its size. The other quantities are unchecked. No measured shift was compared for Lu. No measured shift was compared for Nd.", "limits": "There is no silicon channel, gate metal or fixed charge, and the layer was put at the interface by hand. The potentials have no explicit long-range electrostatics. PET-MAD's energies favour large dipoles more than r²SCAN's do, so it probably exaggerates differences between layers. The slab's free faces can set its gap. The melt's height is fixed by an assumed volume for each oxide, which the added thickness mostly repeats.", "note": "This is one small glass. Its step scatters from glass to glass by 0.6 to 1.2 V, depending on the layer, so only the mean of many is a prediction. A state's shares are as our DFT code divides it among the atoms, and another division would give other shares.", "caution": "Some of these results are doubtful; see the notes after them.", "zero_of_the_shifts": "The blank only adds HfO₂ to HfO₂, which should shift nothing, yet its vacuum step lies 0.26 ± 0.05 V from that of the stack with no layer, for an unknown cause. So the zero of these shifts is unsure by about that much, and those from the blank were mostly more negative than the measured ones.", "threshold_shift_of_all_cells_V": {"mean": -0.295, "standard_error": 0.064, "cells": 128, "mean_from_the_stack_with_no_layer": -0.03}, "r2SCAN": {"vacuum_step_hafnia_less_silica_eV": -1.69, "slab_gap_eV": 4.027, "highest_filled_state_shares": {"Si": 0.03, "O": 0.95, "Hf": 0.0, "Lu": 0.01, "Nd": 0.01}, "lowest_empty_state_shares": {"Si": 0.0, "O": 0.4, "Hf": 0.59, "Lu": 0.0, "Nd": 0.0}, "threshold_shift_V": -0.142, "largest_force_left_eV_per_angstrom": 0.114, "dopants": {"Lu": {"effective_coordination_number": 5.36, "oxygen_bond_angstrom": 2.195, "share_of_its_oxygens_on_Si": 0.52, "share_of_its_oxygens_on_Hf": 0.57}, "Nd": {"effective_coordination_number": 4.98, "oxygen_bond_angstrom": 2.371, "share_of_its_oxygens_on_Si": 0.67, "share_of_its_oxygens_on_Hf": 0.28}}, "Si_O_Si_bridges": 38, "oxygens_on_one_Si": 20, "O_O_bonds": 0}, "structure_from_the_learned_potentials": {"cell_angstrom": [10.5, 10.5, 29.0], "elements": "Si O O O O Si O Si O O O O O O O O Si O O O O Si Si O Si Si Si Si O O O O O O O O O Si O O O Si Si O O O Si O Si Si Si Si O O Si O O O O O O O Si Si O O Si Si O Si O O Hf O O O Hf O O Hf O Hf Hf Hf O O O Hf Hf Hf O O O O O O O O O O O Hf O Hf Hf O O O Hf Hf O Hf O Hf O O O O O Hf Hf O O O O O Hf O O O O Hf Hf O Hf O O O O O O O Hf Hf O Lu O Lu O Nd O O Nd O Lu O Lu Nd O O O O O Nd", "tags": "11111001100110100000000001110111011111111100100110011011011010110000000121211111112121121212121212212222112111111121222221222111221221112222122211111111111111111111", "positions_angstrom": [[1.465, 9.438, 11.355], [7.331, 1.407, 15.15], [3.9, 7.738, 14.507], [1.709, 7.809, 11.274], [4.255, 0.496, 10.144], [8.188, 0.898, 6.698], [1.486, 5.811, 5.049], [4.366, 2.046, 10.77], [0.822, 4.374, 18.1], [5.612, 6.841, 7.045], [10.018, 4.666, 8.308], [8.215, 3.178, 9.731], [8.888, 7.712, 14.691], [2.063, 1.444, 7.669], [8.675, 9.131, 10.278], [3.98, 1.221, 5.72], [5.26, 0.381, 6.291], [0.76, 6.857, 7.364], [5.217, 0.581, 7.891], [10.128, 4.132, 5.802], [8.543, 2.496, 7.024], [6.962, 6.324, 7.844], [1.515, 7.2, 5.958], [6.756, 0.891, 5.886], [4.861, 9.972, 8.999], [1.084, 6.28, 11.114], [9.534, 2.356, 10.277], [5.067, 6.767, 13.938], [9.312, 0.175, 5.723], [5.474, 2.938, 9.85], [10.18, 3.656, 15.773], [1.787, 5.039, 11.973], [3.102, 7.544, 6.172], [10.475, 9.642, 12.022], [4.915, 2.071, 12.298], [2.476, 10.097, 12.411], [6.22, 9.333, 9.617], [1.689, 3.399, 11.752], [1.45, 10.275, 9.907], [10.283, 1.658, 9.015], [6.67, 5.391, 9.203], [5.967, 1.207, 16.075], [1.259, 4.335, 5.762], [4.125, 8.691, 8.306], [1.53, 5.815, 9.609], [7.865, 5.227, 6.978], [2.407, 1.551, 6.038], [2.279, 3.405, 16.36], [0.931, 4.398, 16.406], [0.943, 5.465, 8.185], [9.067, 4.085, 7.057], [7.701, 9.178, 8.99], [6.262, 1.309, 17.711], [0.387, 9.993, 7.588], [8.99, 10.09, 11.595], [8.517, 9.829, 16.502], [1.448, 0.438, 5.342], [8.909, 1.177, 11.228], [6.898, 4.402, 11.554], [7.754, 7.709, 8.276], [0.191, 3.165, 11.061], [8.077, 10.421, 8.043], [7.814, 6.536, 15.038], [6.768, 3.915, 10.029], [0.643, 8.482, 5.405], [5.111, 9.277, 5.966], [0.287, 9.986, 5.964], [4.492, 8.036, 6.85], [2.027, 2.975, 5.305], [0.948, 0.635, 8.589], [1.867, 4.512, 7.265], [10.002, 6.335, 11.366], [8.479, 9.815, 22.413], [8.753, 6.269, 20.268], [4.598, 9.808, 23.899], [0.763, 2.79, 20.04], [10.123, 1.059, 19.821], [8.727, 2.791, 20.33], [8.638, 4.48, 18.453], [2.23, 9.887, 18.458], [0.905, 1.093, 18.052], [4.962, 8.093, 19.826], [0.644, 1.054, 23.51], [4.437, 8.317, 16.4], [7.364, 1.066, 22.13], [8.726, 7.952, 18.397], [0.761, 6.313, 19.869], [5.896, 1.061, 23.523], [7.521, 6.258, 18.451], [3.236, 6.299, 22.419], [6.051, 9.93, 19.756], [1.789, 9.801, 23.937], [6.069, 4.391, 18.079], [4.598, 6.303, 23.901], [3.576, 6.332, 20.237], [1.791, 6.299, 23.938], [4.042, 6.419, 16.844], [7.044, 6.315, 23.951], [1.794, 2.8, 23.937], [2.73, 9.442, 16.384], [4.648, 4.559, 21.936], [0.646, 8.052, 23.514], [4.644, 1.056, 21.938], [0.646, 4.552, 23.513], [2.194, 2.748, 18.582], [8.711, 1.235, 18.327], [4.601, 2.811, 23.892], [6.049, 6.326, 19.874], [7.427, 2.864, 18.722], [10.193, 8.041, 19.79], [3.435, 4.408, 18.406], [4.799, 1.043, 19.839], [7.814, 5.982, 16.509], [10.114, 4.597, 19.844], [9.891, 1.066, 21.926], [3.469, 2.766, 20.286], [9.896, 8.06, 21.93], [4.649, 8.051, 21.941], [9.849, 9.815, 23.884], [5.895, 4.561, 23.525], [8.482, 6.315, 22.419], [6.19, 8.152, 17.94], [7.366, 8.063, 22.133], [7.044, 2.812, 23.945], [7.041, 9.813, 23.942], [8.756, 9.834, 20.157], [4.833, 4.602, 19.831], [3.503, 9.884, 20.284], [2.118, 1.051, 22.122], [9.85, 6.31, 23.892], [3.48, 1.103, 18.292], [8.48, 2.816, 22.414], [3.234, 9.802, 22.42], [0.927, 8.245, 17.998], [7.654, 9.705, 18.352], [0.793, 9.837, 19.97], [9.893, 4.563, 21.93], [2.122, 8.05, 22.129], [7.366, 4.568, 22.135], [2.118, 4.551, 22.124], [4.978, 2.383, 15.567], [9.852, 2.811, 23.886], [5.897, 8.059, 23.528], [3.234, 2.803, 22.415], [5.546, 10.138, 15.775], [7.433, 9.47, 14.729], [7.748, 5.449, 13.865], [4.327, 4.378, 16.37], [5.997, 2.743, 20.079], [7.802, 6.63, 11.734], [7.938, 9.724, 12.734], [4.941, 5.184, 14.412], [0.644, 8.308, 15.588], [0.694, 0.091, 14.921], [2.432, 0.861, 13.984], [5.64, 6.983, 12.479], [2.318, 6.387, 18.304], [9.771, 1.431, 16.039], [1.249, 5.974, 16.169], [2.885, 2.793, 10.756], [3.586, 8.295, 18.402], [6.336, 7.459, 14.967], [1.76, 2.589, 13.143], [6.35, 3.368, 13.549]]}, "structure_after_r2SCAN": {"cell_angstrom": [10.5, 10.5, 29.0], "elements": "Si O O O O Si O Si O O O O O O O O Si O O O O Si Si O Si Si Si Si O O O O O O O O O Si O O O Si Si O O O Si O Si Si Si Si O O Si O O O O O O O Si Si O O Si Si O Si O O Hf O O O Hf O O Hf O Hf Hf Hf O O O Hf Hf Hf O O O O O O O O O O O Hf O Hf Hf O O O Hf Hf O Hf O Hf O O O O O Hf Hf O O O O O Hf O O O O Hf Hf O Hf O O O O O O O Hf Hf O Lu O Lu O Nd O O Nd O Lu O Lu Nd O O O O O Nd", "tags": "11111001100110100000000001110111011111111100100110011011011010110000000121211111112121121212121212212222112111111121222221222111221221112222122211111111111111111111", "positions_angstrom": [[1.441, 9.441, 11.349], [7.216, 1.866, 14.998], [3.849, 8.094, 14.222], [1.708, 7.825, 11.239], [4.266, 0.515, 10.144], [8.188, 0.898, 6.698], [1.486, 5.811, 5.049], [4.378, 2.078, 10.744], [0.641, 4.792, 17.87], [5.612, 6.841, 7.045], [10.018, 4.666, 8.308], [8.233, 3.189, 9.686], [8.756, 8.002, 14.573], [2.063, 1.444, 7.669], [8.684, 9.104, 10.249], [3.98, 1.221, 5.72], [5.26, 0.381, 6.291], [0.76, 6.857, 7.364], [5.217, 0.581, 7.891], [10.128, 4.132, 5.802], [8.543, 2.496, 7.024], [6.962, 6.324, 7.844], [1.515, 7.2, 5.958], [6.756, 0.891, 5.886], [4.861, 9.972, 8.999], [1.069, 6.299, 11.098], [9.578, 2.396, 10.221], [4.997, 7.09, 13.668], [9.312, 0.175, 5.723], [5.481, 2.955, 9.792], [10.013, 4.032, 15.557], [1.786, 5.077, 11.97], [3.102, 7.544, 6.172], [10.441, 9.605, 12.014], [4.966, 2.167, 12.249], [2.419, 10.121, 12.413], [6.225, 9.336, 9.606], [1.71, 3.437, 11.736], [1.424, 10.298, 9.916], [10.311, 1.708, 8.951], [6.689, 5.414, 9.209], [5.84, 1.59, 15.887], [1.259, 4.335, 5.762], [4.125, 8.691, 8.306], [1.531, 5.809, 9.605], [7.865, 5.227, 6.978], [2.407, 1.551, 6.038], [2.122, 3.854, 16.161], [0.748, 4.808, 16.176], [0.943, 5.465, 8.185], [9.067, 4.085, 7.057], [7.697, 9.181, 8.975], [6.124, 1.646, 17.521], [0.387, 9.993, 7.588], [9.0, 10.117, 11.521], [8.426, 10.209, 16.281], [1.448, 0.438, 5.342], [8.993, 1.188, 11.137], [6.933, 4.432, 11.494], [7.754, 7.709, 8.276], [0.212, 3.206, 11.034], [8.077, 10.421, 8.043], [7.672, 6.822, 14.83], [6.783, 3.901, 9.989], [0.643, 8.482, 5.405], [5.111, 9.277, 5.966], [0.287, 9.986, 5.964], [4.492, 8.036, 6.85], [2.027, 2.975, 5.305], [0.948, 0.635, 8.589], [1.867, 4.512, 7.265], [9.989, 6.372, 11.329], [8.352, 10.251, 22.16], [8.614, 6.723, 20.034], [4.471, 10.244, 23.646], [0.627, 3.214, 19.801], [9.987, 1.498, 19.561], [8.589, 3.203, 20.079], [8.462, 4.917, 18.262], [2.089, 10.332, 18.19], [0.745, 1.526, 17.775], [4.797, 8.52, 19.558], [0.517, 1.49, 23.257], [4.285, 8.705, 16.105], [7.237, 1.502, 21.876], [8.586, 8.37, 18.148], [0.609, 6.751, 19.622], [5.768, 1.497, 23.27], [7.37, 6.702, 18.226], [3.109, 6.735, 22.166], [5.908, 10.337, 19.53], [1.662, 10.237, 23.684], [5.883, 4.772, 17.837], [4.471, 6.739, 23.647], [3.429, 6.786, 19.982], [1.664, 6.735, 23.684], [3.885, 6.83, 16.605], [6.916, 6.751, 23.698], [1.666, 3.236, 23.683], [2.618, 9.914, 16.052], [4.521, 4.995, 21.682], [0.519, 8.488, 23.261], [4.517, 1.492, 21.685], [0.518, 4.988, 23.26], [2.041, 3.18, 18.334], [8.574, 1.668, 18.06], [4.474, 3.247, 23.639], [5.893, 6.747, 19.622], [7.282, 3.285, 18.484], [10.052, 8.476, 19.547], [3.255, 4.855, 18.196], [4.664, 1.465, 19.586], [7.63, 6.297, 16.31], [9.968, 5.03, 19.597], [9.764, 1.502, 21.673], [3.335, 3.19, 20.033], [9.768, 8.496, 21.677], [4.521, 8.487, 21.688], [9.721, 10.251, 23.631], [5.768, 4.997, 23.272], [8.354, 6.751, 22.165], [6.048, 8.569, 17.688], [7.239, 8.499, 21.88], [6.917, 3.248, 23.692], [6.914, 10.248, 23.689], [8.618, 10.267, 19.9], [4.682, 5.021, 19.578], [3.36, 10.309, 20.023], [1.99, 1.487, 21.869], [9.723, 6.745, 23.638], [3.333, 1.537, 18.047], [8.352, 3.252, 22.161], [3.107, 10.238, 22.167], [0.781, 8.687, 17.767], [7.503, 10.136, 18.115], [0.662, 10.285, 19.714], [9.766, 4.999, 21.676], [1.995, 8.486, 21.876], [7.239, 5.004, 21.881], [1.991, 4.987, 21.87], [4.845, 2.774, 15.434], [9.725, 3.247, 23.633], [5.77, 8.495, 23.274], [3.107, 3.239, 22.162], [5.427, 10.533, 15.54], [7.304, 9.763, 14.544], [7.659, 5.718, 13.681], [4.163, 4.779, 16.157], [5.866, 3.158, 19.847], [7.753, 6.63, 11.498], [7.863, 9.882, 12.599], [4.834, 5.524, 14.205], [0.263, 8.676, 15.487], [0.412, 0.362, 14.753], [2.344, 0.848, 14.022], [5.621, 7.21, 12.225], [2.158, 6.825, 18.044], [9.616, 1.815, 15.832], [1.03, 6.394, 15.952], [2.904, 2.838, 10.726], [3.43, 8.745, 18.115], [6.236, 7.771, 14.721], [1.81, 2.64, 13.125], [6.162, 3.657, 13.473]]}, "notes_on_the_results": {"known_limit": "Where our DFT code holds a lanthanide's 4f shell in the core, it uses pslibrary's PAW files with an added f projector. That projector was set by agreement with VASP, so a repeat in VASP isn't wholly independent. "}, "run_times": ["melt and quench of 2 cells with the learned potential PET-MAD, 64 runs (164 atoms): 2,451 to 6,297 s each on 4 vCPUs (AMD EPYC, Intel Xeon).", "r²SCAN relaxation in our DFT code, 128 runs (164 atoms): 128 to 1,250 s each on 16 vCPUs (AMD EPYC, Intel Xeon).", "HSE06 single point in our DFT code, 4 runs (164 atoms): 422 to 1,020 s each on 16 vCPUs (AMD EPYC, Intel Xeon)."]}